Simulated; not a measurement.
{"formula": "BaAg2In2", "space_group": "Pnma", "property": "relaxed structure and formation energy", "method": {"name": "r²SCAN", "program": "dft", "known_error": "On alloys and other crystals with few anions or none in our tests, it missed measured formation enthalpies by 0.05 eV per atom and volumes by 1.5% on average. Its competing phases and elements may have used any of our builds. Put on one zero, their energies agreed within 0.13 meV per atom in nine of ten, but about one magnetic run in fifty ended in another state."}, "notes": ["A learned potential took the relaxation's first steps, and DFT finished it. No distortion of lower symmetry was looked for, except any that an order of spins or orbitals brings, so the crystal may be unstable against one.", "The hull is built from a list of measured and predicted phases of these elements, in the same method. Most of those were relaxed by a learned potential and then loosely by DFT, which in a few left the potential's cell as it was.", "In our tests the cohesive energies of 22 transition metals missed by 0.4 eV per atom on average, and a compound carries its elements' errors in proportion.", "The states at the Fermi level are averaged over about 0.1 eV.", "A label such as Ag1 counts that element's sites, in the structure's order.", "The formation energy is relative to bcc Ba, fcc Ag and tetragonal In.", "Our list of phases has no other structure of this formula, so none was compared."], "structure": {"cell": {"a": 8.9, "b": 4.782, "c": 12.605}, "sites": [["Ba", "4c", 0.2203, 0.25, 0.168], ["Ag", "4c", 0.4145, 0.25, 0.4811], ["Ag", "4c", 0.4746, 0.25, 0.8368], ["In", "4c", 0.1045, 0.25, 0.4518], ["In", "4c", 0.1444, 0.25, 0.8601]], "relaxed_in": "r²SCAN", "before_relaxation": {"source": "a guess, made by putting other elements into another crystal's structure, and relaxing or resizing it with learned potentials", "space_group": "Pnma", "cell": {"a": 8.9, "b": 4.789, "c": 12.65}, "sites": [["Ba", "4c", 0.2231, 0.25, 0.1669], ["Ag", "4c", 0.4132, 0.25, 0.4817], ["Ag", "4c", 0.4752, 0.25, 0.8345], ["In", "4c", 0.1044, 0.25, 0.4509], ["In", "4c", 0.144, 0.25, 0.8611]]}}, "values": {"formation_energy_eV_per_atom": -0.363, "energy_above_hull_meV_per_atom": 30, "cohesive_energy_eV_per_atom": 2.88, "band_gap_eV": 0.0, "states_at_fermi_level_per_eV_per_atom": 0.62, "unenhanced_sommerfeld_coefficient_mJ_per_K2_per_mol_of_atoms": 1.46, "density_g_per_cm3": 7.21, "volume_Å3_per_atom": 26.82, "magnetic_order": "none", "dimensions_of_bonding": 3, "is_polar": false, "nearest_neighbours_Å": {"Ag–In": 2.78, "Ba–Ag": 3.31}, "neighbours": {"Ba": "7 Ag at 3.31 to 3.64 Å and 9 In at 3.61 to 4.05 Å", "Ag1": "4 In (1 at 2.78, 1 at 2.86 and 2 at 2.88 Å), 2 Ag at 2.87 Å and 3 Ba (1 at 3.31 and 2 at 3.56 Å)", "Ag2": "5 In (2 at 2.88, 2 at 2.91 and 1 at 2.95 Å) and 4 Ba (2 at 3.62 and 2 at 3.64 Å)", "In1": "4 Ag (1 at 2.78, 2 at 2.88 and 1 at 2.91 Å), 4 In (2 at 3.26 and 2 at 3.47 Å) and 4 Ba (1 at 3.72, 1 at 3.74 and 2 at 3.95 Å) [distorted cuboctahedron]", "In2": "5 Ag at 2.86 to 2.95 Å, 2 In at 3.47 Å and 5 Ba (2 at 3.61, 1 at 3.94 and 2 at 4.05 Å)"}, "lowest_mixture_of_other_formulas": [{"formula": "BaIn2", "space_group": "Imma", "share_of_atoms": 0.6, "formation_energy_eV_per_atom": -0.655, "structure_is_from": "the Materials Project"}, {"formula": "Ag", "share_of_atoms": 0.4}], "energy_above_that_mixture_meV_per_atom": 30}, "notes_on_the_results": {"notes": ["The relaxed crystal is itself among the listed phases, one built by analogy with a form of BaAu₂In₂.", "No lower state came from starting with parallel spins."]}, "run_times": {"relaxation_and_ground_state": ["The learned potential PET-MAD, first guess at the structure, which DFT may not use (20 atoms): 15 s on 4 vCPUs (Intel Xeon).", "r²SCAN single point, 2 runs (20 atoms): 37 s (60 k-points, light settings) and 55 s (24 k-points, spin-polarised) on 4 vCPUs (Intel Xeon).", "r²SCAN single point, 3 runs (20 atoms): from 8 s (60 k-points, spin-polarised, light settings) to 33 s (168 k-points) on 16 vCPUs, summing to 50 s.", "r²SCAN relaxation (20 atoms, 72 k-points, 4 steps): 13 s on 16 vCPUs (AMD EPYC).", "r²SCAN single point with band energies (20 atoms, 96 k-points, bands at 114 k-points): 24 s on 16 vCPUs (AMD EPYC).", "Together these used 30 vCPU-minutes."]}}